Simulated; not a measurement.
{"formula": "AgCrSe2", "space_group": "P6_3/mmc", "property": "orbital make-up of the electronic states", "method": {"name": "r²SCAN, with Löwdin's projections of the states", "program": "our DFT code", "known_error": "In our tests on 61 crystals, our DFT code and VASP agreed within 0.05 eV on a centre and 1 point on a share nine times in ten, but another choice of orbitals often changes a share by 10 to 60% of itself, and typically moves a centre by 0.1 eV, or by 0.3 for an early metal's d and 0.7 for a metal's p."}, "notes": ["Our DFT code projects the states on free atoms' orbitals, made orthogonal by Löwdin's method, and our own script averages over energy, so counts and shares are approximate.", "A shell's centre is the mean energy of the middle 80% of its filled states, over all its element's atoms, and its marks are the means around their 10% and 90% points. Its count includes its share of the bonds, so a formally empty shell has one too.", "Energies are from the valence-band top, and states are counted down to −12 eV, or −17 for Cr 3d and Se 4p. A shell may have gaps between its marks, so its centre is a mean and needn't be a level. Weight in a distant band can pull a mark far out, and the centre too.", "The shares of the highest filled and the lowest empty state are means over any states that are degenerate with them. Those within 0.3 eV can differ, since a flatter band nearby can outweigh that state.", "The rest of the states lies in shells that aren't named, such as most elements' outer s, or in no orbital, as between the atoms. Most metals' empty p shells aren't projected on, so their neighbours' counts and shares take in part of that weight.", "These states are calculated without spin–orbit coupling, which would split Se 4p.", "The remaining notes are on the crystal's structure and ground state.", "The crystal lies 11 meV per atom above another structure of this formula, a measured one (COD 9012117) in space group R3m.", "r²SCAN can choose the wrong magnetic order, or give one to a crystal that really has none."], "caution": "The crystal's structure or ground state is in some doubt; see the notes after the results.", "values": {"filled_shells": {"Ag 4d": {"electrons_per_atom": 9.8, "centre_eV": -4.04, "lower_mark_eV": -5.1, "upper_mark_eV": -2.9}, "Cr 3d": {"electrons_per_atom": 4.7, "centre_eV": -2.34, "lower_mark_eV": -5.0, "upper_mark_eV": -1.2}, "Se 4p": {"electrons_per_atom": 4.7, "centre_eV": -3.1, "lower_mark_eV": -5.4, "upper_mark_eV": -1.2}}, "shares_within_0.3_eV_of_the_valence_band_top_percent": {"Se 4p": 86, "Cr 3d": 8, "Ag 4d": 3, "the rest": 2}, "shares_within_0.3_eV_of_the_conduction_band_bottom_percent": {"Cr 3d": 51, "Se 4p": 19, "Ag 4d": 2, "the rest": 29}, "shares_of_the_highest_filled_state_percent": {"Se 4p": 94, "Ag 4d": 4, "the rest": 2}, "shares_of_the_lowest_empty_state_percent": {"Cr 3d": 55, "Se 4p": 12, "Ag 4d": 2, "the rest": 31}}, "structure": {"cell": {"a": 3.714, "c": 15.273}, "sites": [["Ag", "2c", "1/3", "2/3", 0.25], ["Cr", "2a", 0, 0, 0], ["Se", "4f", "1/3", "2/3", 0.0879]], "relaxed_in": "r²SCAN", "starting_structure": "a calculated one from the Alexandria database"}, "ground_state": {"method": "r²SCAN", "program": "our DFT code", "energy_above_hull_meV_per_atom": 11, "magnetic_order": "antiferromagnetic"}, "notes_on_the_results": {"notes": ["The remaining notes are on the crystal's structure and ground state.", "Without a U, the gap in r²SCAN of a compound with moments on an open d shell can be several times too narrow."]}, "run_times": {"this_property": ["Our DFT code, r²SCAN single point with density of states (8 atoms, 243 k-points, 1,156-point k-mesh for the density of states, spin-polarised): 37 s on 16 vCPUs (Intel Xeon)."]}}